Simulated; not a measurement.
{"formula": "FrMn(HSO4)(SO4)·2H2O", "space_group": "P1", "property": "band gap", "method": {"name": "HSE06, without phonons or spin–orbit coupling, but for the values that name the coupling", "program": "dft"}, "notes": ["The least direct gap is taken within one spin.", "Excitations within a partly filled d shell can absorb light far below this gap.", "That is with the moments along c, and is only an estimate, since a magnet's band edges may be other states in the two methods.", "Coordinates of k are in the reciprocal axes of the conventional cell.", "The remaining notes are on the crystal's structure and ground state.", "Nearly all the compounds of Fr from which the hull is built are copies of like elements' compounds, so a missing competing phase is likelier than usual.", "r²SCAN+U can choose the wrong magnetic order, or give one to a crystal that really has none."], "caution": "The crystal's structure or ground state is in some doubt; see the notes after the results.", "values": {"band_gap_eV": 5.51, "gap_type": "indirect", "valence_top_at": "zone-boundary point k = (0.5, 0, 0)", "conduction_bottom_at": "Γ", "least_direct_gap_eV": 5.6, "least_direct_gap_at": "Γ", "band_gap_with_spin_orbit_eV": 5.51, "sizes_of_the_largest_moments_within_atomic_spheres_μB": {"Mn": 4.29}}, "structure": {"cell": {"a": 4.966, "b": 5.921, "c": 8.489, "alpha": 102.37, "beta": 91.79, "gamma": 92.97}, "sites": [["Fr", "1a", 0.0016, 0.0223, 0.0102], ["Mn", "1a", -0.0233, 0.9666, 0.5168], ["H", "1a", -0.0623, 0.5837, 0.6559], ["H", "1a", 0.2522, 0.6217, 0.6421], ["H", "1a", 0.4991, 0.5431, 0.0204], ["H", "1a", 0.7284, 0.3254, 0.4268], ["H", "1a", 1.0181, 0.3453, 0.3661], ["S", "1a", 0.4453, 0.686, 0.2773], ["S", "1a", 0.5001, 0.2658, 0.7336], ["O", "1a", 0.0827, 0.6984, 0.6478], ["O", "1a", 0.2941, 0.8875, 0.3447], ["O", "1a", 0.3102, 0.4639, 0.2809], ["O", "1a", 0.2054, 0.2176, 0.6994], ["O", "1a", 0.4658, 0.701, 0.0957], ["O", "1a", 0.5513, 0.3236, 0.9122], ["O", "1a", 0.7219, 0.7067, 0.3463], ["O", "1a", 0.5905, 0.4624, 0.6626], ["O", "1a", 0.6424, 0.0549, 0.6682], ["O", "1a", 0.8759, 0.2339, 0.3831]], "relaxed_in": "r²SCAN+U (U = 1.7 eV on Mn)", "starting_structure": "a guess, made by putting other elements into another crystal's structure, with its cell estimated from like compounds, by learned potentials and a fit to DFT's volumes"}, "ground_state": {"method": "r²SCAN+U", "program": "dft", "energy_above_hull_meV_per_atom": 4, "band_gap_eV": 4.46, "band_gap_with_spin_orbit_eV": 4.46, "magnetic_order": "ferromagnetic", "kind_of_order_is_decided_in_this_method": false}, "notes_on_the_results": {"notes": ["Both edges belong to the majority spin.", "Spin–orbit coupling doesn't change the gap in r²SCAN+U on this structure, and so is taken not to change HSE06's.", "The remaining notes are on the crystal's structure and ground state.", "The crystal's relaxation moved far from the starting structure.", "The magnetic order is undecided, since the lowest states are too close to rank with confidence.", "The gap depends on the order: in r²SCAN+U and on the same k-points, another state, with opposed spins and no net moment, has a gap that is 0.20 eV wider."], "on_the_method": {"known_error": "We have no test on such salts of divalent manganese, and in our tests on ten ionic halides without moments, to which it gave 4 to 6 eV, HSE06 was 1.1 to 2.6 eV narrower than the measured band gap."}}, "run_times": {"this_property": ["HSE06 single point with band energies (19 atoms, 24 k-points, bands at 4 k-points, spin-polarised): 42 s on 16 vCPUs (Intel Xeon)."]}}